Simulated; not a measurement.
{"formula": "SrNi2Si2N", "space_group": "I4/mmm", "property": "relaxed structure and formation energy", "method": {"name": "r²SCAN", "program": "dft", "known_error": "On alloys and other crystals with few anions or none in our tests, it missed measured formation enthalpies by 0.05 eV per atom and volumes by 1.5% on average. Its competing phases and elements may have used any of our builds. Put on one zero, their energies agreed within 0.13 meV per atom in nine of ten, but about one magnetic run in fifty ended in another state."}, "notes": ["A learned potential took the relaxation's first steps, and DFT finished it. No distortion of lower symmetry was looked for, except any that an order of spins or orbitals brings, so the crystal may be unstable against one.", "The hull is built from a list of measured and predicted phases of these elements, in the same method. Most of those were relaxed by a learned potential and then loosely by DFT, which in a few left the potential's cell as it was.", "In our tests the cohesive energies of 22 transition metals missed by 0.4 eV per atom on average, and a compound carries its elements' errors in proportion.", "The states at the Fermi level are averaged over about 0.1 eV.", "Our list of phases has no other structure of this formula, so none was compared."], "values": {"formation_energy_eV_per_atom": -0.824, "energy_above_hull_meV_per_atom": 25, "cohesive_energy_eV_per_atom": 5.03, "band_gap_eV": 0.0, "states_at_fermi_level_per_eV_per_atom": 0.32, "unenhanced_sommerfeld_coefficient_mJ_per_K2_per_mol_of_atoms": 0.76, "density_g_per_cm3": 5.27, "volume_Å3_per_atom": 14.45, "magnetic_order": "none", "dimensions_of_bonding": 3, "is_polar": false, "nearest_neighbours_Å": {"Si–N": 1.73, "Ni–Si": 2.27, "Sr–N": 2.71}, "neighbours": {"Sr": "4 N at 2.71 Å and 8 Si at 3.21 Å", "Ni": "4 Si at 2.27 Å and 4 Ni at 2.71 Å", "Si": "1 N at 1.73 Å, 4 Ni at 2.27 Å and 4 Sr at 3.21 Å", "N": "2 Si at 1.73 Å (180° apart) and 4 Sr at 2.71 Å [NSi₂Sr₄ octahedron]"}, "shortest_distances_of_other_pairs_Å": {"Si–Si": 3.46, "Sr–Ni": 3.52, "Sr–Sr": 3.83}, "lowest_mixture_of_other_formulas": [{"formula": "SrNi5Si3", "space_group": "Cmcm", "share_of_atoms": 0.542, "formation_energy_eV_per_atom": -0.587, "structure_is_from": "Alexandria"}, {"formula": "SrSiN2", "space_group": "P2_1/c", "share_of_atoms": 0.259, "formation_energy_eV_per_atom": -1.391, "structure_is_from": "the Materials Project"}, {"formula": "SrNiSi2", "space_group": "R-3m", "share_of_atoms": 0.13, "formation_energy_eV_per_atom": -0.574, "structure_is_from": "Alexandria"}, {"formula": "Sr2Si5N8", "space_group": "Pmn2_1", "share_of_atoms": 0.069, "formation_energy_eV_per_atom": -1.392, "structure_is_from": "the Materials Project"}], "energy_above_that_mixture_meV_per_atom": 25}, "structure": {"cell": {"a": 3.83, "c": 11.819}, "sites": [["Sr", "2a", 0, 0, 0], ["Ni", "4d", 0, 0.5, 0.25], ["Si", "4e", 0, 0, 0.3538], ["N", "2b", 0, 0, 0.5]], "relaxed_in": "r²SCAN", "before_relaxation": {"source": "a calculated one, made by putting other elements into a structure from the Materials Project or the Crystallography Open Database and relaxing it with the learned potential PET-OMat", "space_group": "I4/mmm", "cell": {"a": 3.844, "c": 11.934}, "sites": [["Sr", "2a", 0, 0, 0], ["Ni", "4d", 0, 0.5, 0.25], ["Si", "4e", 0, 0, 0.355], ["N", "2b", 0, 0, 0.5]]}}, "notes_on_the_results": {"notes": ["Through its 4 N, Sr shares edges with 4 Sr, and corners with 4 Sr (Sr–N–Sr 180°). That count leaves out Ni and Si.", "The formation energy is relative to fcc Sr (ferromagnetic in r²SCAN, unlike the real metal; the moments lower that metal by about 8 meV per Sr atom), ferromagnetic fcc Ni, diamond Si and N₂ molecules.", "No lower state came from starting with parallel or opposed spins."]}, "run_times": {"relaxation_and_ground_state": ["The learned potential PET-OMat, first guess at the structure, which DFT may not use (6 atoms): 8 s on 4 vCPUs (AMD EPYC).", "r²SCAN single point, 12 runs: from 5 s (6 atoms, 400 k-points, light settings) to 16 s (12 atoms, 200 k-points, spin-polarised, light settings) on 4 vCPUs (AMD EPYC), summing to 2.1 min.", "r²SCAN relaxation (6 atoms, 512 k-points, 5 steps): 12 s on 4 vCPUs (AMD EPYC).", "r²SCAN single point with band energies (6 atoms, 512 k-points, bands at 210 k-points): 16 s on 4 vCPUs (AMD EPYC).", "Together these used 11 vCPU-minutes."]}}